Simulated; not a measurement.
{"formula": "Ba2NbWN5", "space_group": "Cmc2_1", "property": "surface energy and band edges", "of": {"face": "(0 0 1)", "terminations": ["half a plane of Ba, with N at 0.47 Å beneath it as cut", "half a plane of Ba, with N at 1.51 Å beneath it as cut"]}, "method": {"name": "r²SCAN on a slab", "program": "dft"}, "notes": ["The cut leaves half of one plane on each side, and a face that ends in a whole plane can have very different values.", "The cut breaks 22.7 Ba–N (2.75 to 3.18 Å) bonds per nm², for the two new faces together.", "The slab's two sides differ, so its energy and stress are their means, and any pair of numbers is in the order of the terminations.", "The slab is bare and stoichiometric. A learned potential (PET-OMat) chose its cut.", "The values leave out spin–orbit coupling.", "The remaining notes are on the crystal's structure and ground state.", "The gap in r²SCAN is typically 20 to 30% too narrow, by our tests."], "caution": "Some of these results are doubtful; see the notes after them.", "values": {"mean_surface_energy_J_per_m2": null, "ionisation_energy_eV": null, "electron_affinity_eV": null}, "structure": {"cell": {"a": 3.374, "b": 15.657, "c": 11.48}, "sites": [["Ba", "4a", 0, 0.1148, 0], ["Ba", "4a", 0, 0.1362, 0.3577], ["Nb", "4a", 0, 0.2155, 0.6429], ["W", "4a", 0, 0.4423, 0.2332], ["N", "4a", 0, 0.0366, 0.6557], ["N", "4a", 0, 0.2919, 0.0411], ["N", "4a", 0, 0.328, 0.2787], ["N", "4a", 0, 0.329, 0.6733], ["N", "4a", 0, 0.498, 0.3684]], "relaxed_in": "r²SCAN", "starting_structure": "a calculated one from the Alexandria database", "slab": {"atoms": 72, "thickness_A": 23.0, "surface_cell": {"a": 6.75, "b": 8.01, "gamma": 77.8}}}, "ground_state": {"method": "r²SCAN", "program": "dft", "energy_above_hull_meV_per_atom": 32, "magnetic_order": "none"}, "notes_on_the_results": {"notes": ["As cut, the slab has an electric field inside, from a polar cut or from charge that passes between its sides, and it wasn't relaxed. Another termination of this face needn't have one. Such a field tilts a slab's levels, and makes its energy depend on its thickness. So its figures are unreliable, and none is given as a value."], "on_the_method": {"known_error": "None applies, since it gives no value."}}, "run_times": {"this_property": ["The learned potential PET-OMat, first guess at the structure, which DFT may not use (18 atoms): 14 s on 4 vCPUs (AMD EPYC).", "The learned potential PET-OMat, screening and relaxations of candidate slabs, 5 runs (at most 128 atoms): from 71 s (1 face) to 9.9 min (13 faces) on 16 vCPUs, summing to 19 min.", "r²SCAN relaxation in a fixed cell, 4 runs (cell with vacuum): from 20 s (36 atoms, 10 k-points, 7 steps) to 5.9 min (180 atoms, 4 k-points, 10 steps) on 16 vCPUs, summing to 11 min.", "r²SCAN single point, 6 runs: from 26 s (18 atoms, 48 k-points) to 73 s (36 atoms, 12 k-points, cell with vacuum) on 4 vCPUs (Intel Xeon), summing to 4.1 min.", "r²SCAN single point, 14 runs: from 19 s (36 atoms, 3×3×3 k-mesh) to 12 min (72 atoms, 63 k-points, cell with vacuum) on 16 vCPUs (Intel Xeon), summing to 34 min.", "r²SCAN single point with band energies, 2 runs (cell with vacuum): 1.7 min (54 atoms, 12 k-points, bands at 23 k-points) and 8.2 min (180 atoms, 4 k-points, bands at 12 k-points) on 16 vCPUs (Intel Xeon).", "r²SCAN single point with band energies, 2 runs (18 atoms, bands at 1 k-point): 22 s (24 k-points) and 29 s (40 k-points) on 4 vCPUs (Intel Xeon).", "HSE06 single point with band energies (18 atoms, 40 k-points, bands at 5 k-points): 51 s on 16 vCPUs (Intel Xeon).", "HSE06 single point, 2 runs (cell with vacuum): 1.7 min (36 atoms, 8 k-points) and 8.2 min (126 atoms, 2 k-points) on 16 vCPUs (Intel Xeon).", "Together these used 23 vCPU-hours.", "These runs were for 5 cuts of its faces together."]}}